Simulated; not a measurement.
{"material": "amorphous Si₀.₈Nb₀.₂O₂.₁ on GaN", "family": "amorphous insulators on GaN and silicon carbide", "design": {"channel": "GaN", "host": "Si", "guest": "Nb", "share": 0.2, "nitrogen": 0}, "what": "one periodic stack of amorphous Si₀.₈Nb₀.₂O₂.₁ and GaN(0001), with two interfaces", "formula": "Ga120Nb8H18N120O93Si32", "method": "Quenched from the melt with the learned potential PET-MAD, and partly relaxed in r²SCAN with the channel's inner planes held. The barriers use this stack's line-up, HSE06 edges for the channel, and dielectric-dependent PBE0 edges for the vibrating glass. The channel is two mirrored halves, whose backs are capped with hydrogen and face each other across a gap.", "check_against_measurements": {"summary": "Barriers for holes were compared with 18 photoemission values from three groups, mostly of simple oxides on GaN. A change of insulator within one group's values was 0.63 eV off, against 1.03 eV for predicting no change, but among the metal oxides alone it was hardly better than predicting no change. Barriers for electrons failed the same check (1.6 eV off, no better than no change), and oxynitrides, the interface's own dipole and the other properties are unchecked.", "properties": {"barrier for holes": {"bar": "missed, with an error in a change of 0.63 eV, where 0.5 was allowed and predicting no change gives 1.03", "least_change_taken_as_resolved": "0.65 eV"}}, "failed": {"barrier for electrons": "an error in a change of 1.63 eV, against a bar of 0.50 and 1.60 for predicting no change"}}, "known_limit": "Against 12 measured cases on GaN and SiC, ten of this method's conduction edges were within about 0.8 eV, as often high as low. MgO's was about 3 eV too low, and that of an oxide of Al and Ti 1.5 eV too high. So a change in the barrier for electrons between insulators was no better than predicting none.", "caveats": ["By our own rule, a cell is partly crystallised if its cations' strongest Bragg peak is over half a perfect crystal's. Glassy ones have 0.15 to 0.4 of it, and some lie between.", "The hybrid's gaps of these glasses can miss those of real films by about 2 eV either way. Silica's is 9.9 eV against a measured 8.9 (Afanas'ev and Stesmans, 2000), and MgO's barriers on GaN are 2.3 eV for holes and 0.1 for electrons, against a measured 1.2 and 2.8 (Supardan and colleagues, 2019)."], "against_photoemission": "This very pair wasn't compared. In the check's SiO₂ on GaN, the barrier for holes is within 0.1 eV of the median of 2 series of measurements (whose values span 1.2 eV). This design may miss by another amount.", "quench_ps": 13.8, "partly_crystallised": false, "strongest_bragg_peak_of_the_cations": 0.185, "barriers_ev": {"electrons": 2.999, "holes": 1.371}, "r2scan_gap_at_one_k_point_ev": 1.249, "largest_force_left_ev_angstrom": 0.096, "structure_from_learned_potential": {"lattice_angstrom": [[9.567, 5.524, 0.0], [-9.567, 5.524, 0.0], [0.0, 0.0, 48.927]], "sites_fractional": [["Ga", 0.0054, 0.4877, 0.5749], ["Ga", 0.1645, 0.832, 0.5742], ["Ga", 0.0013, 0.0001, 0.5726], ["Ga", 0.1729, 0.3367, 0.5708], ["Ga", 0.3262, 0.6575, 0.5769], ["Ga", 0.3355, 0.1698, 0.5696], ["Ga", 0.5047, 0.5103, 0.5725], ["Ga", 0.6669, 0.8397, 0.5756], ["Ga", 0.4983, 0.9996, 0.572], ["Ga", 0.6697, 0.3366, 0.5745], ["Ga", 0.8316, 0.6648, 0.5755], ["Ga", 0.8392, 0.1803, 0.5722], ["N", 0.1646, 0.6664, 0.5615], ["N", 0.3304, 0.9996, 0.5599], ["N", 0.169, 0.1673, 0.5592], ["N", 0.3361, 0.5026, 0.5591], ["N", 0.4962, 0.8308, 0.5614], ["N", 0.5028, 0.3396, 0.5605], ["N", 0.6729, 0.6765, 0.5606], ["N", 0.8364, 0.0074, 0.5616], ["N", 0.6654, 0.1673, 0.5607], ["N", 0.8379, 0.4999, 0.562], ["N", 0.9984, 0.8308, 0.5613], ["N", 0.0084, 0.3313, 0.5574], ["Ga", 0.1668, 0.6661, 0.5214], ["Ga", 0.3323, 0.9987, 0.5198], ["Ga", 0.1663, 0.1668, 0.5194], ["Ga", 0.3338, 0.5013, 0.5199], ["Ga", 0.4992, 0.8317, 0.5212], ["Ga", 0.5013, 0.3353, 0.5201], ["Ga", 0.6684, 0.6689, 0.5208], ["Ga", 0.8333, 0.0007, 0.5209], ["Ga", 0.6665, 0.167, 0.5203], ["Ga", 0.8346, 0.5006, 0.5215], ["Ga", 0.9995, 0.8319, 0.5209], ["Ga", 0.001, 0.3337, 0.5189], ["N", 0.0, 0.5, 0.5073], ["N", 0.1667, 0.8333, 0.5073], ["N", 0.0, 0.0, 0.5073], ["N", 0.1667, 0.3333, 0.5073], ["N", 0.3333, 0.6667, 0.5073], ["N", 0.3333, 0.1667, 0.5073], ["N", 0.5, 0.5, 0.5073], ["N", 0.6667, 0.8333, 0.5073], ["N", 0.5, 0.0, 0.5073], ["N", 0.6667, 0.3333, 0.5073], ["N", 0.8333, 0.6667, 0.5073], ["N", 0.8333, 0.1667, 0.5073], ["Ga", 0.0, 0.5, 0.4673], ["Ga", 0.1667, 0.8333, 0.4673], ["Ga", 0.0, 0.0, 0.4673], ["Ga", 0.1667, 0.3333, 0.4673], ["Ga", 0.3333, 0.6667, 0.4673], ["Ga", 0.3333, 0.1667, 0.4673], ["Ga", 0.5, 0.5, 0.4673], ["Ga", 0.6667, 0.8333, 0.4673], ["Ga", 0.5, 0.0, 0.4673], ["Ga", 0.6667, 0.3333, 0.4673], ["Ga", 0.8333, 0.6667, 0.4673], ["Ga", 0.8333, 0.1667, 0.4673], ["N", 0.1667, 0.6667, 0.4542], ["N", 0.3333, 1.0, 0.4542], ["N", 0.1667, 0.1667, 0.4542], ["N", 0.3333, 0.5, 0.4542], ["N", 0.5, 0.8333, 0.4542], ["N", 0.5, 0.3333, 0.4542], ["N", 0.6667, 0.6667, 0.4542], ["N", 0.8333, 1.0, 0.4542], ["N", 0.6667, 0.1667, 0.4542], ["N", 0.8333, 0.5, 0.4542], ["N", 0.0, 0.8333, 0.4542], ["N", 1.0, 0.3333, 0.4542], ["Ga", 0.1667, 0.6667, 0.4142], ["Ga", 0.3333, 1.0, 0.4142], ["Ga", 0.1667, 0.1667, 0.4142], ["Ga", 0.3333, 0.5, 0.4142], ["Ga", 0.5, 0.8333, 0.4142], ["Ga", 0.5, 0.3333, 0.4142], ["Ga", 0.6667, 0.6667, 0.4142], ["Ga", 0.8333, 1.0, 0.4142], ["Ga", 0.6667, 0.1667, 0.4142], ["Ga", 0.8333, 0.5, 0.4142], ["Ga", 0.0, 0.8333, 0.4142], ["Ga", 1.0, 0.3333, 0.4142], ["N", 0.0, 0.5, 0.4011], ["N", 0.1667, 0.8333, 0.4011], ["N", 0.0, 0.0, 0.4011], ["N", 0.1667, 0.3333, 0.4011], ["N", 0.3333, 0.6667, 0.4011], ["N", 0.3333, 0.1667, 0.4011], ["N", 0.5, 0.5, 0.4011], ["N", 0.6667, 0.8333, 0.4011], ["N", 0.5, 0.0, 0.4011], ["N", 0.6667, 0.3333, 0.4011], ["N", 0.8333, 0.6667, 0.4011], ["N", 0.8333, 0.1667, 0.4011], ["Ga", 0.0, 0.5, 0.3611], ["Ga", 0.1667, 0.8333, 0.3611], ["Ga", 0.0, 0.0, 0.3611], ["Ga", 0.1667, 0.3333, 0.3611], ["Ga", 0.3333, 0.6667, 0.3611], ["Ga", 0.3333, 0.1667, 0.3611], ["Ga", 0.5, 0.5, 0.3611], ["Ga", 0.6667, 0.8333, 0.3611], ["Ga", 0.5, 0.0, 0.3611], ["Ga", 0.6667, 0.3333, 0.3611], ["Ga", 0.8333, 0.6667, 0.3611], ["Ga", 0.8333, 0.1667, 0.3611], ["N", 0.1667, 0.6667, 0.348], ["N", 0.3333, 1.0, 0.348], ["N", 0.1667, 0.1667, 0.348], ["N", 0.3333, 0.5, 0.348], ["N", 0.5, 0.8333, 0.348], ["N", 0.5, 0.3333, 0.348], ["N", 0.6667, 0.6667, 0.348], ["N", 0.8333, 1.0, 0.348], ["N", 0.6667, 0.1667, 0.348], ["N", 0.8333, 0.5, 0.348], ["N", 0.0, 0.8333, 0.348], ["N", 1.0, 0.3333, 0.348], ["H", 0.3333, 1.0, 0.3272], ["H", 0.1667, 0.1667, 0.3272], ["H", 0.3333, 0.5, 0.3272], ["H", 0.5, 0.8333, 0.3272], ["H", 0.6667, 0.6667, 0.3272], ["H", 0.6667, 0.1667, 0.3272], ["H", 0.8333, 0.5, 0.3272], ["H", 0.0, 0.8333, 0.3272], ["H", 1.0, 0.3333, 0.3272], ["Ga", 0.0003, 0.501, 0.0008], ["Ga", 0.1741, 0.8359, 0.0017], ["Ga", 0.002, 0.0058, 0.0013], ["Ga", 0.1677, 0.3399, 0.9967], ["Ga", 0.3389, 0.6711, 0.0009], ["Ga", 0.3397, 0.1721, 0.0007], ["Ga", 0.4959, 0.4931, 0.0006], ["Ga", 0.6694, 0.8357, 0.001], ["Ga", 0.5066, 0.0022, 0.0047], ["Ga", 0.6678, 0.3318, 0.0018], ["Ga", 0.8436, 0.677, 0.9988], ["Ga", 0.8359, 0.169, 0.001], ["N", 0.1689, 0.6674, 0.0132], ["N", 0.3376, 0.0045, 0.0133], ["N", 0.1722, 0.1741, 0.0114], ["N", 0.333, 0.5018, 0.0127], ["N", 0.5035, 0.8342, 0.0154], ["N", 0.5033, 0.3327, 0.0147], ["N", 0.669, 0.6644, 0.0111], ["N", 0.8349, 0.002, 0.014], ["N", 0.6711, 0.1691, 0.0157], ["N", 0.834, 0.5051, 0.0122], ["N", 0.0083, 0.8401, 0.0136], ["N", 0.0023, 0.3368, 0.0131], ["Ga", 0.1672, 0.6664, 0.0533], ["Ga", 0.3336, 0.001, 0.0537], ["Ga", 0.1677, 0.1688, 0.0524], ["Ga", 0.3325, 0.4996, 0.0527], ["Ga", 0.5004, 0.8327, 0.0543], ["Ga", 0.5006, 0.3332, 0.0539], ["Ga", 0.667, 0.6659, 0.0524], ["Ga", 0.8331, 0.0005, 0.0535], ["Ga", 0.6681, 0.1675, 0.0544], ["Ga", 0.8334, 0.5009, 0.0528], ["Ga", 0.0007, 0.834, 0.0534], ["Ga", 0.0008, 0.3337, 0.0529], ["N", 0.0, 0.5, 0.0662], ["N", 0.1667, 0.8333, 0.0662], ["N", 0.0, 0.0, 0.0662], ["N", 0.1667, 0.3333, 0.0662], ["N", 0.3333, 0.6667, 0.0662], ["N", 0.3333, 0.1667, 0.0662], ["N", 0.5, 0.5, 0.0662], ["N", 0.6667, 0.8333, 0.0662], ["N", 0.5, 0.0, 0.0662], ["N", 0.6667, 0.3333, 0.0662], ["N", 0.8333, 0.6667, 0.0662], ["N", 0.8333, 0.1667, 0.0662], ["Ga", 0.0, 0.5, 0.1062], ["Ga", 0.1667, 0.8333, 0.1062], ["Ga", 0.0, 0.0, 0.1062], ["Ga", 0.1667, 0.3333, 0.1062], ["Ga", 0.3333, 0.6667, 0.1062], ["Ga", 0.3333, 0.1667, 0.1062], ["Ga", 0.5, 0.5, 0.1062], ["Ga", 0.6667, 0.8333, 0.1062], ["Ga", 0.5, 0.0, 0.1062], ["Ga", 0.6667, 0.3333, 0.1062], ["Ga", 0.8333, 0.6667, 0.1062], ["Ga", 0.8333, 0.1667, 0.1062], ["N", 0.1667, 0.6667, 0.1192], ["N", 0.3333, 1.0, 0.1192], ["N", 0.1667, 0.1667, 0.1192], ["N", 0.3333, 0.5, 0.1192], ["N", 0.5, 0.8333, 0.1192], ["N", 0.5, 0.3333, 0.1192], ["N", 0.6667, 0.6667, 0.1192], ["N", 0.8333, 1.0, 0.1192], ["N", 0.6667, 0.1667, 0.1192], ["N", 0.8333, 0.5, 0.1192], ["N", 0.0, 0.8333, 0.1192], ["N", 1.0, 0.3333, 0.1192], ["Ga", 0.1667, 0.6667, 0.1592], ["Ga", 0.3333, 1.0, 0.1592], ["Ga", 0.1667, 0.1667, 0.1592], ["Ga", 0.3333, 0.5, 0.1592], ["Ga", 0.5, 0.8333, 0.1592], ["Ga", 0.5, 0.3333, 0.1592], ["Ga", 0.6667, 0.6667, 0.1592], ["Ga", 0.8333, 1.0, 0.1592], ["Ga", 0.6667, 0.1667, 0.1592], ["Ga", 0.8333, 0.5, 0.1592], ["Ga", 0.0, 0.8333, 0.1592], ["Ga", 1.0, 0.3333, 0.1592], ["N", 0.0, 0.5, 0.1723], ["N", 0.1667, 0.8333, 0.1723], ["N", 0.0, 0.0, 0.1723], ["N", 0.1667, 0.3333, 0.1723], ["N", 0.3333, 0.6667, 0.1723], ["N", 0.3333, 0.1667, 0.1723], ["N", 0.5, 0.5, 0.1723], ["N", 0.6667, 0.8333, 0.1723], ["N", 0.5, 0.0, 0.1723], ["N", 0.6667, 0.3333, 0.1723], ["N", 0.8333, 0.6667, 0.1723], ["N", 0.8333, 0.1667, 0.1723], ["Ga", 0.0, 0.5, 0.2123], ["Ga", 0.1667, 0.8333, 0.2123], ["Ga", 0.0, 0.0, 0.2123], ["Ga", 0.1667, 0.3333, 0.2123], ["Ga", 0.3333, 0.6667, 0.2123], ["Ga", 0.3333, 0.1667, 0.2123], ["Ga", 0.5, 0.5, 0.2123], ["Ga", 0.6667, 0.8333, 0.2123], ["Ga", 0.5, 0.0, 0.2123], ["Ga", 0.6667, 0.3333, 0.2123], ["Ga", 0.8333, 0.6667, 0.2123], ["Ga", 0.8333, 0.1667, 0.2123], ["N", 0.1667, 0.6667, 0.2254], ["N", 0.3333, 1.0, 0.2254], ["N", 0.1667, 0.1667, 0.2254], ["N", 0.3333, 0.5, 0.2254], ["N", 0.5, 0.8333, 0.2254], ["N", 0.5, 0.3333, 0.2254], ["N", 0.6667, 0.6667, 0.2254], ["N", 0.8333, 1.0, 0.2254], ["N", 0.6667, 0.1667, 0.2254], ["N", 0.8333, 0.5, 0.2254], ["N", 0.0, 0.8333, 0.2254], ["N", 1.0, 0.3333, 0.2254], ["H", 0.3333, 1.0, 0.2463], ["H", 0.1667, 0.1667, 0.2463], ["H", 0.3333, 0.5, 0.2463], ["H", 0.5, 0.8333, 0.2463], ["H", 0.6667, 0.6667, 0.2463], ["H", 0.6667, 0.1667, 0.2463], ["H", 0.8333, 0.5, 0.2463], ["H", 0.0, 0.8333, 0.2463], ["H", 1.0, 0.3333, 0.2463], ["O", 0.5353, 0.9994, 0.9661], ["O", 0.1175, 0.5465, 0.8104], ["O", 0.3803, 0.7355, 0.8118], ["O", 0.61, 0.2511, 0.7598], ["O", 0.9343, 0.555, 0.8454], ["O", 0.4843, 0.5653, 0.6062], ["Si", 0.8911, 0.3518, 0.6337], ["O", 0.9917, 0.5483, 0.964], ["O", 0.3609, 0.9905, 0.9171], ["O", 0.6828, 0.9065, 0.6105], ["Si", 0.4923, 0.3948, 0.8854], ["O", 0.2575, 0.8551, 0.7164], ["O", 0.2726, 0.2873, 0.8285], ["O", 0.3304, 0.1689, 0.6145], ["Si", 0.0893, 0.8845, 0.8444], ["Si", 0.1297, 0.3078, 0.9301], ["Si", 0.8235, 0.7405, 0.7539], ["O", 0.3422, 0.0718, 0.7511], ["Si", 0.883, 0.76, 0.8932], ["O", 0.565, 0.4912, 0.6507], ["O", 0.6319, 0.2801, 0.9658], ["O", 0.8086, 0.1808, 0.9646], ["Nb", 0.7381, 0.4218, 0.8411], ["O", 0.0481, 0.0115, 0.6089], ["O", 0.7514, 0.6832, 0.8743], ["Si", 0.6289, 0.1221, 0.6636], ["O", 0.7735, 0.8488, 0.7429], ["Si", 0.6159, 0.6818, 0.861], ["O", 0.5079, 0.8658, 0.9212], ["O", 0.5339, 0.0047, 0.8759], ["O", 0.1496, 0.0861, 0.792], ["O", 0.4171, 0.3964, 0.9685], ["Si", 0.6652, 0.1642, 0.9538], ["O", 0.9772, 0.9955, 0.7051], ["O", 0.1931, 0.8376, 0.6128], ["O", 0.1044, 0.9213, 0.93], ["O", 0.0196, 0.8385, 0.8749], ["O", 0.1705, 0.5083, 0.6021], ["O", 0.5267, 0.0226, 0.7308], ["O", 0.9095, 0.7452, 0.9619], ["O", 0.2311, 0.2409, 0.9303], ["Si", 0.4542, 0.1709, 0.7744], ["Si", 0.9559, 0.1984, 0.8828], ["O", 0.38, 0.7442, 0.6135], ["O", 0.6234, 0.3862, 0.8734], ["Si", 0.6479, 0.9749, 0.8599], ["O", 0.611, 0.3144, 0.6109], ["O", 0.2551, 0.7635, 0.6667], ["Nb", 0.7002, 0.199, 0.7324], ["Si", 0.9965, 0.952, 0.7919], ["O", 0.4495, 0.5415, 0.7936], ["O", 0.1143, 0.6085, 0.9127], ["O", 0.0366, 0.3652, 0.6455], ["O", 0.8029, 0.0827, 0.8728], ["Si", 0.1002, 0.62, 0.8368], ["Si", 0.2208, 0.1935, 0.8554], ["O", 0.3411, 0.2655, 0.8783], ["O", 0.6819, 0.1737, 0.6935], ["O", 0.1789, 0.2898, 0.6116], ["O", 0.7147, 0.65, 0.7779], ["O", 0.813, 0.9621, 0.6586], ["Si", 0.3851, 0.3001, 0.9423], ["Si", 0.7724, 0.9695, 0.7618], ["Nb", 0.4848, 0.9098, 0.7976], ["Si", 0.6036, 0.5811, 0.8022], ["Nb", 0.2728, 0.5458, 0.7889], ["O", 0.8488, 0.7439, 0.6644], ["O", 0.1398, 0.1301, 0.6558], ["Nb", 0.3377, 0.8515, 0.6333], ["O", 0.9806, 0.0134, 0.9643], ["O", 0.1561, 0.7885, 0.836], ["O", 0.9797, 0.3579, 0.8803], ["O", 0.9837, 0.1918, 0.9158], ["O", 0.9777, 0.8803, 0.8224], ["Nb", 0.0403, 0.6772, 0.9376], ["O", 0.7602, 0.4924, 0.6854], ["O", 0.0273, 0.6335, 0.7008], ["O", 0.7289, 0.2672, 0.8339], ["O", 0.5647, 0.7244, 0.6518], ["O", 0.6486, 0.834, 0.9639], ["Nb", 0.9802, 0.9531, 0.6718], ["Si", 0.5143, 0.8398, 0.9532], ["Si", 0.2635, 0.9829, 0.9418], ["O", 0.798, 0.6409, 0.6121], ["O", 0.47, 0.0332, 0.6098], ["O", 0.4962, 0.147, 0.6552], ["Si", 0.3634, 0.9438, 0.7403], ["O", 0.1236, 0.3541, 0.9612], ["Si", 0.951, 0.8908, 0.944], ["O", 0.8835, 0.0025, 0.7866], ["O", 0.1121, 0.8829, 0.6762], ["O", 0.8611, 0.8571, 0.9163], ["O", 0.0756, 0.1808, 0.8668], ["Si", 0.1799, 0.4243, 0.6285], ["O", 0.1906, 0.3435, 0.784], ["O", 0.6119, 0.8191, 0.8702], ["O", 0.6194, 0.9033, 0.7754], ["O", 0.9741, 0.8363, 0.7692], ["O", 0.8353, 0.6413, 0.7315], ["O", 0.2115, 0.8458, 0.9626], ["O", 0.1827, 0.5958, 0.8632], ["O", 0.8817, 0.3267, 0.6005], ["Si", 0.1567, 0.7812, 0.6907], ["O", 0.6216, 0.9795, 0.8284], ["Si", 0.6659, 0.8861, 0.643], ["O", 0.3534, 0.8566, 0.7673], ["Si", 0.4823, 0.1776, 0.623], ["O", 0.4647, 0.0783, 0.7994], ["O", 0.8331, 0.3967, 0.7269], ["Si", 0.1702, 0.1437, 0.624], ["O", 0.8881, 0.491, 0.6403], ["O", 0.317, 0.4926, 0.6477], ["O", 0.3703, 0.714, 0.9646], ["O", 0.494, 0.5372, 0.8754], ["O", 0.6353, 0.1423, 0.9216], ["Nb", 0.767, 0.5722, 0.6489], ["Si", 0.2546, 0.2524, 0.7956], ["O", 0.7617, 0.2076, 0.6443], ["Si", 0.5094, 0.0014, 0.9077], ["O", 0.6371, 0.4618, 0.8148], ["Si", 0.1217, 0.4996, 0.8897], ["O", 0.342, 0.1362, 0.9582], ["O", 0.8982, 0.6462, 0.9129], ["O", 0.203, 0.4421, 0.9089], ["O", 0.4037, 0.2782, 0.7842], ["O", 0.7997, 0.1153, 0.7472], ["O", 0.2639, 0.5914, 0.7563], ["O", 0.6366, 0.6847, 0.8287], ["Si", 0.8648, 0.5407, 0.7111], ["O", 0.5007, 0.3744, 0.919], ["Si", 0.4838, 0.5684, 0.6389], ["O", 0.5661, 0.9558, 0.6548], ["O", 0.2087, 0.0441, 0.8497]]}, "structure_after_r2scan": {"lattice_angstrom": [[9.567, 5.524, 0.0], [-9.567, 5.524, 0.0], [0.0, 0.0, 48.927]], "sites_fractional": [["Ga", 0.003, 0.4853, 0.5749], ["Ga", 0.164, 0.8317, 0.5742], ["Ga", 0.0003, 0.9991, 0.5724], ["Ga", 0.1709, 0.3373, 0.5713], ["Ga", 0.3251, 0.6561, 0.5766], ["Ga", 0.3341, 0.1691, 0.5701], ["Ga", 0.5034, 0.5094, 0.5724], ["Ga", 0.6652, 0.8384, 0.5755], ["Ga", 0.4971, 0.9986, 0.5722], ["Ga", 0.6683, 0.3351, 0.5745], ["Ga", 0.83, 0.6634, 0.5755], ["Ga", 0.8369, 0.178, 0.5724], ["N", 0.1633, 0.6652, 0.5615], ["N", 0.3298, 0.9999, 0.5598], ["N", 0.1684, 0.1678, 0.5594], ["N", 0.3346, 0.5013, 0.5588], ["N", 0.4952, 0.8306, 0.5612], ["N", 0.5014, 0.3386, 0.5604], ["N", 0.6715, 0.6755, 0.5604], ["N", 0.8354, 0.0062, 0.5614], ["N", 0.6639, 0.1662, 0.5605], ["N", 0.8364, 0.4985, 0.5619], ["N", 0.9975, 0.8297, 0.5611], ["N", 0.006, 0.3296, 0.5573], ["Ga", 0.1666, 0.6661, 0.5215], ["Ga", 0.3323, 0.999, 0.52], ["Ga", 0.1664, 0.1672, 0.5197], ["Ga", 0.3335, 0.501, 0.5199], ["Ga", 0.4991, 0.8318, 0.5213], ["Ga", 0.501, 0.3352, 0.5203], ["Ga", 0.6682, 0.6689, 0.5209], ["Ga", 0.8331, 0.0007, 0.5211], ["Ga", 0.6663, 0.1668, 0.5205], ["Ga", 0.8344, 0.5004, 0.5216], ["Ga", 0.9993, 0.8316, 0.521], ["Ga", 0.0009, 0.3335, 0.519], ["N", 0.0, 0.5, 0.5073], ["N", 0.1667, 0.8333, 0.5073], ["N", 0.0, 0.0, 0.5073], ["N", 0.1667, 0.3333, 0.5073], ["N", 0.3333, 0.6667, 0.5073], ["N", 0.3333, 0.1667, 0.5073], ["N", 0.5, 0.5, 0.5073], ["N", 0.6667, 0.8333, 0.5073], ["N", 0.5, 0.0, 0.5073], ["N", 0.6667, 0.3333, 0.5073], ["N", 0.8333, 0.6667, 0.5073], ["N", 0.8333, 0.1667, 0.5073], ["Ga", 0.0, 0.5, 0.4673], ["Ga", 0.1667, 0.8333, 0.4673], ["Ga", 0.0, 0.0, 0.4673], ["Ga", 0.1667, 0.3333, 0.4673], ["Ga", 0.3333, 0.6667, 0.4673], ["Ga", 0.3333, 0.1667, 0.4673], ["Ga", 0.5, 0.5, 0.4673], ["Ga", 0.6667, 0.8333, 0.4673], ["Ga", 0.5, 0.0, 0.4673], ["Ga", 0.6667, 0.3333, 0.4673], ["Ga", 0.8333, 0.6667, 0.4673], ["Ga", 0.8333, 0.1667, 0.4673], ["N", 0.1667, 0.6667, 0.4542], ["N", 0.3333, 1.0, 0.4542], ["N", 0.1667, 0.1667, 0.4542], ["N", 0.3333, 0.5, 0.4542], ["N", 0.5, 0.8333, 0.4542], ["N", 0.5, 0.3333, 0.4542], ["N", 0.6667, 0.6667, 0.4542], ["N", 0.8333, 1.0, 0.4542], ["N", 0.6667, 0.1667, 0.4542], ["N", 0.8333, 0.5, 0.4542], ["N", 0.0, 0.8333, 0.4542], ["N", 1.0, 0.3333, 0.4542], ["Ga", 0.1667, 0.6667, 0.4142], ["Ga", 0.3333, 1.0, 0.4142], ["Ga", 0.1667, 0.1667, 0.4142], ["Ga", 0.3333, 0.5, 0.4142], ["Ga", 0.5, 0.8333, 0.4142], ["Ga", 0.5, 0.3333, 0.4142], ["Ga", 0.6667, 0.6667, 0.4142], ["Ga", 0.8333, 1.0, 0.4142], ["Ga", 0.6667, 0.1667, 0.4142], ["Ga", 0.8333, 0.5, 0.4142], ["Ga", 0.0, 0.8333, 0.4142], ["Ga", 1.0, 0.3333, 0.4142], ["N", 0.0, 0.5, 0.4011], ["N", 0.1667, 0.8333, 0.4011], ["N", 0.0, 0.0, 0.4011], ["N", 0.1667, 0.3333, 0.4011], ["N", 0.3333, 0.6667, 0.4011], ["N", 0.3333, 0.1667, 0.4011], ["N", 0.5, 0.5, 0.4011], ["N", 0.6667, 0.8333, 0.4011], ["N", 0.5, 0.0, 0.4011], ["N", 0.6667, 0.3333, 0.4011], ["N", 0.8333, 0.6667, 0.4011], ["N", 0.8333, 0.1667, 0.4011], ["Ga", 0.0, 0.5, 0.3611], ["Ga", 0.1667, 0.8333, 0.3611], ["Ga", 0.0, 0.0, 0.3611], ["Ga", 0.1667, 0.3333, 0.3611], ["Ga", 0.3333, 0.6667, 0.3611], ["Ga", 0.3333, 0.1667, 0.3611], ["Ga", 0.5, 0.5, 0.3611], ["Ga", 0.6667, 0.8333, 0.3611], ["Ga", 0.5, 0.0, 0.3611], ["Ga", 0.6667, 0.3333, 0.3611], ["Ga", 0.8333, 0.6667, 0.3611], ["Ga", 0.8333, 0.1667, 0.3611], ["N", 0.1667, 0.6667, 0.348], ["N", 0.3333, 1.0, 0.348], ["N", 0.1667, 0.1667, 0.348], ["N", 0.3333, 0.5, 0.348], ["N", 0.5, 0.8333, 0.348], ["N", 0.5, 0.3333, 0.348], ["N", 0.6667, 0.6667, 0.348], ["N", 0.8333, 1.0, 0.348], ["N", 0.6667, 0.1667, 0.348], ["N", 0.8333, 0.5, 0.348], ["N", 0.0, 0.8333, 0.348], ["N", 1.0, 0.3333, 0.348], ["H", 0.3333, 1.0, 0.3272], ["H", 0.1667, 0.1667, 0.3272], ["H", 0.3333, 0.5, 0.3272], ["H", 0.5, 0.8333, 0.3272], ["H", 0.6667, 0.6667, 0.3272], ["H", 0.6667, 0.1667, 0.3272], ["H", 0.8333, 0.5, 0.3272], ["H", 0.0, 0.8333, 0.3272], ["H", 1.0, 0.3333, 0.3272], ["Ga", 0.9975, 0.4983, 0.0005], ["Ga", 0.171, 0.833, 0.0012], ["Ga", 0.999, 0.0024, 0.0004], ["Ga", 0.1641, 0.3359, 0.9962], ["Ga", 0.3359, 0.6684, 0.0006], ["Ga", 0.3373, 0.1706, 0.9999], ["Ga", 0.4916, 0.4885, 0.9999], ["Ga", 0.6667, 0.8331, 0.0005], ["Ga", 0.504, 0.9999, 0.0043], ["Ga", 0.6652, 0.329, 0.0011], ["Ga", 0.84, 0.6735, 0.9986], ["Ga", 0.8333, 0.1671, 0.9998], ["N", 0.1663, 0.6651, 0.0131], ["N", 0.3351, 0.0023, 0.013], ["N", 0.1691, 0.1705, 0.0112], ["N", 0.3302, 0.4987, 0.0124], ["N", 0.5012, 0.8322, 0.0152], ["N", 0.5014, 0.3302, 0.0145], ["N", 0.6653, 0.6612, 0.0108], ["N", 0.8326, 0.0002, 0.0135], ["N", 0.6691, 0.1667, 0.0153], ["N", 0.8311, 0.5023, 0.0122], ["N", 0.0054, 0.8373, 0.0133], ["N", 0.9993, 0.3339, 0.0128], ["Ga", 0.1668, 0.6661, 0.0531], ["Ga", 0.3333, 0.0008, 0.0534], ["Ga", 0.1671, 0.1682, 0.0522], ["Ga", 0.332, 0.4992, 0.0525], ["Ga", 0.5002, 0.8326, 0.0541], ["Ga", 0.5004, 0.3328, 0.0537], ["Ga", 0.6664, 0.6654, 0.0522], ["Ga", 0.8328, 0.0005, 0.0531], ["Ga", 0.668, 0.1673, 0.0541], ["Ga", 0.8328, 0.5005, 0.0527], ["Ga", 0.0005, 0.8339, 0.0531], ["Ga", 0.0001, 0.3332, 0.0526], ["N", 0.0, 0.5, 0.0662], ["N", 0.1667, 0.8333, 0.0662], ["N", 0.0, 0.0, 0.0662], ["N", 0.1667, 0.3333, 0.0662], ["N", 0.3333, 0.6667, 0.0662], ["N", 0.3333, 0.1667, 0.0662], ["N", 0.5, 0.5, 0.0662], ["N", 0.6667, 0.8333, 0.0662], ["N", 0.5, 0.0, 0.0662], ["N", 0.6667, 0.3333, 0.0662], ["N", 0.8333, 0.6667, 0.0662], ["N", 0.8333, 0.1667, 0.0662], ["Ga", 0.0, 0.5, 0.1062], ["Ga", 0.1667, 0.8333, 0.1062], ["Ga", 0.0, 0.0, 0.1062], ["Ga", 0.1667, 0.3333, 0.1062], ["Ga", 0.3333, 0.6667, 0.1062], ["Ga", 0.3333, 0.1667, 0.1062], ["Ga", 0.5, 0.5, 0.1062], ["Ga", 0.6667, 0.8333, 0.1062], ["Ga", 0.5, 0.0, 0.1062], ["Ga", 0.6667, 0.3333, 0.1062], ["Ga", 0.8333, 0.6667, 0.1062], ["Ga", 0.8333, 0.1667, 0.1062], ["N", 0.1667, 0.6667, 0.1192], ["N", 0.3333, 1.0, 0.1192], ["N", 0.1667, 0.1667, 0.1192], ["N", 0.3333, 0.5, 0.1192], ["N", 0.5, 0.8333, 0.1192], ["N", 0.5, 0.3333, 0.1192], ["N", 0.6667, 0.6667, 0.1192], ["N", 0.8333, 1.0, 0.1192], ["N", 0.6667, 0.1667, 0.1192], ["N", 0.8333, 0.5, 0.1192], ["N", 0.0, 0.8333, 0.1192], ["N", 1.0, 0.3333, 0.1192], ["Ga", 0.1667, 0.6667, 0.1592], ["Ga", 0.3333, 1.0, 0.1592], ["Ga", 0.1667, 0.1667, 0.1592], ["Ga", 0.3333, 0.5, 0.1592], ["Ga", 0.5, 0.8333, 0.1592], ["Ga", 0.5, 0.3333, 0.1592], ["Ga", 0.6667, 0.6667, 0.1592], ["Ga", 0.8333, 1.0, 0.1592], ["Ga", 0.6667, 0.1667, 0.1592], ["Ga", 0.8333, 0.5, 0.1592], ["Ga", 0.0, 0.8333, 0.1592], ["Ga", 1.0, 0.3333, 0.1592], ["N", 0.0, 0.5, 0.1723], ["N", 0.1667, 0.8333, 0.1723], ["N", 0.0, 0.0, 0.1723], ["N", 0.1667, 0.3333, 0.1723], ["N", 0.3333, 0.6667, 0.1723], ["N", 0.3333, 0.1667, 0.1723], ["N", 0.5, 0.5, 0.1723], ["N", 0.6667, 0.8333, 0.1723], ["N", 0.5, 0.0, 0.1723], ["N", 0.6667, 0.3333, 0.1723], ["N", 0.8333, 0.6667, 0.1723], ["N", 0.8333, 0.1667, 0.1723], ["Ga", 0.0, 0.5, 0.2123], ["Ga", 0.1667, 0.8333, 0.2123], ["Ga", 0.0, 0.0, 0.2123], ["Ga", 0.1667, 0.3333, 0.2123], ["Ga", 0.3333, 0.6667, 0.2123], ["Ga", 0.3333, 0.1667, 0.2123], ["Ga", 0.5, 0.5, 0.2123], ["Ga", 0.6667, 0.8333, 0.2123], ["Ga", 0.5, 0.0, 0.2123], ["Ga", 0.6667, 0.3333, 0.2123], ["Ga", 0.8333, 0.6667, 0.2123], ["Ga", 0.8333, 0.1667, 0.2123], ["N", 0.1667, 0.6667, 0.2254], ["N", 0.3333, 1.0, 0.2254], ["N", 0.1667, 0.1667, 0.2254], ["N", 0.3333, 0.5, 0.2254], ["N", 0.5, 0.8333, 0.2254], ["N", 0.5, 0.3333, 0.2254], ["N", 0.6667, 0.6667, 0.2254], ["N", 0.8333, 1.0, 0.2254], ["N", 0.6667, 0.1667, 0.2254], ["N", 0.8333, 0.5, 0.2254], ["N", 0.0, 0.8333, 0.2254], ["N", 1.0, 0.3333, 0.2254], ["H", 0.3333, 1.0, 0.2463], ["H", 0.1667, 0.1667, 0.2463], ["H", 0.3333, 0.5, 0.2463], ["H", 0.5, 0.8333, 0.2463], ["H", 0.6667, 0.6667, 0.2463], ["H", 0.6667, 0.1667, 0.2463], ["H", 0.8333, 0.5, 0.2463], ["H", 0.0, 0.8333, 0.2463], ["H", 1.0, 0.3333, 0.2463], ["O", 0.5288, 0.9932, 0.9657], ["O", 0.0964, 0.5189, 0.8103], ["O", 0.3624, 0.7072, 0.811], ["O", 0.5963, 0.2245, 0.7609], ["O", 0.915, 0.5304, 0.8451], ["O", 0.4799, 0.5662, 0.6057], ["Si", 0.886, 0.3494, 0.6336], ["O", 0.9808, 0.5337, 0.9636], ["O", 0.3484, 0.9759, 0.9163], ["O", 0.6801, 0.908, 0.6101], ["Si", 0.4735, 0.3723, 0.8848], ["O", 0.2529, 0.8363, 0.7152], ["O", 0.2557, 0.2607, 0.8286], ["O", 0.3276, 0.166, 0.6142], ["Si", 0.0702, 0.8584, 0.8446], ["Si", 0.1145, 0.291, 0.93], ["Si", 0.8067, 0.7211, 0.7537], ["O", 0.3319, 0.0481, 0.7504], ["Si", 0.8637, 0.7376, 0.8935], ["O", 0.5595, 0.4866, 0.6494], ["O", 0.6246, 0.2738, 0.9653], ["O", 0.8009, 0.1745, 0.9635], ["Nb", 0.7193, 0.3973, 0.8403], ["O", 0.0468, 0.0091, 0.6085], ["O", 0.7304, 0.6609, 0.8751], ["Si", 0.6247, 0.1187, 0.6638], ["O", 0.7638, 0.8341, 0.7424], ["Si", 0.596, 0.6594, 0.861], ["O", 0.5029, 0.859, 0.921], ["O", 0.5205, 0.9894, 0.8753], ["O", 0.1363, 0.0572, 0.7921], ["O", 0.4053, 0.3808, 0.9688], ["Si", 0.6567, 0.1576, 0.953], ["O", 0.9694, 0.9915, 0.7055], ["O", 0.1925, 0.8398, 0.6124], ["O", 0.0929, 0.9062, 0.929], ["O", 0.9995, 0.8073, 0.8749], ["O", 0.1662, 0.499, 0.6013], ["O", 0.52, 0.0061, 0.7289], ["O", 0.8989, 0.7344, 0.9617], ["O", 0.2183, 0.227, 0.9303], ["Si", 0.4381, 0.1431, 0.7748], ["Si", 0.9389, 0.1771, 0.8828], ["O", 0.3724, 0.7415, 0.6128], ["O", 0.6007, 0.3592, 0.8722], ["Si", 0.6314, 0.9531, 0.8596], ["O", 0.6066, 0.3103, 0.6106], ["O", 0.2385, 0.7487, 0.6652], ["Nb", 0.6913, 0.1824, 0.7332], ["Si", 0.9808, 0.9268, 0.7924], ["O", 0.4309, 0.5137, 0.7935], ["O", 0.0956, 0.591, 0.9118], ["O", 0.031, 0.3615, 0.6453], ["O", 0.7862, 0.0608, 0.8728], ["Si", 0.0804, 0.5949, 0.8365], ["Si", 0.2018, 0.1689, 0.8557], ["O", 0.3216, 0.2415, 0.8787], ["O", 0.6794, 0.1663, 0.6937], ["O", 0.1749, 0.2845, 0.612], ["O", 0.6939, 0.6323, 0.7773], ["O", 0.8117, 0.9613, 0.6578], ["Si", 0.3725, 0.2863, 0.9421], ["Si", 0.762, 0.9525, 0.7619], ["Nb", 0.468, 0.882, 0.7973], ["Si", 0.5865, 0.5597, 0.8021], ["Nb", 0.2516, 0.5141, 0.7895], ["O", 0.8406, 0.7391, 0.6642], ["O", 0.1372, 0.1226, 0.6561], ["Nb", 0.3328, 0.8474, 0.6337], ["O", 0.9745, 0.0032, 0.9635], ["O", 0.1374, 0.7639, 0.8352], ["O", 0.9605, 0.3362, 0.8803], ["O", 0.9696, 0.1727, 0.9158], ["O", 0.9583, 0.8541, 0.8227], ["Nb", 0.0267, 0.6624, 0.9372], ["O", 0.7523, 0.4792, 0.6842], ["O", 0.014, 0.6189, 0.7005], ["O", 0.711, 0.2453, 0.8311], ["O", 0.5622, 0.723, 0.6508], ["O", 0.6447, 0.8295, 0.9635], ["Nb", 0.975, 0.9478, 0.6727], ["Si", 0.5097, 0.8345, 0.953], ["Si", 0.2522, 0.9699, 0.9411], ["O", 0.7906, 0.6367, 0.6117], ["O", 0.4673, 0.0311, 0.6095], ["O", 0.4912, 0.1425, 0.6552], ["Si", 0.3579, 0.9242, 0.7392], ["O", 0.1116, 0.3401, 0.961], ["Si", 0.9407, 0.8784, 0.9434], ["O", 0.8719, 0.9822, 0.7868], ["O", 0.1024, 0.8721, 0.6771], ["O", 0.8493, 0.8421, 0.9158], ["O", 0.0572, 0.1595, 0.8665], ["Si", 0.1749, 0.4195, 0.6287], ["O", 0.1725, 0.3123, 0.7834], ["O", 0.5914, 0.7964, 0.8702], ["O", 0.6083, 0.8863, 0.775], ["O", 0.957, 0.8115, 0.7694], ["O", 0.8171, 0.6237, 0.7307], ["O", 0.2019, 0.8354, 0.9622], ["O", 0.1648, 0.5726, 0.8627], ["O", 0.8783, 0.3226, 0.6004], ["Si", 0.1446, 0.7659, 0.6905], ["O", 0.607, 0.9549, 0.828], ["Si", 0.6638, 0.8851, 0.6427], ["O", 0.3487, 0.8328, 0.7654], ["Si", 0.4794, 0.1739, 0.6231], ["O", 0.4416, 0.0462, 0.7995], ["O", 0.8192, 0.3817, 0.7271], ["Si", 0.1668, 0.1386, 0.6245], ["O", 0.8861, 0.4913, 0.6387], ["O", 0.3134, 0.4914, 0.6472], ["O", 0.366, 0.7075, 0.9642], ["O", 0.473, 0.5131, 0.8745], ["O", 0.6229, 0.1344, 0.9209], ["Nb", 0.762, 0.5684, 0.6488], ["Si", 0.2385, 0.2241, 0.7957], ["O", 0.7541, 0.2059, 0.6438], ["Si", 0.4992, 0.9911, 0.9071], ["O", 0.6238, 0.4416, 0.8136], ["Si", 0.1027, 0.4788, 0.8894], ["O", 0.3314, 0.1234, 0.9573], ["O", 0.8789, 0.6255, 0.9138], ["O", 0.1859, 0.4242, 0.9086], ["O", 0.3876, 0.2509, 0.7841], ["O", 0.7931, 0.0993, 0.7471], ["O", 0.2433, 0.5622, 0.7572], ["O", 0.619, 0.6617, 0.8288], ["Si", 0.8512, 0.5249, 0.7109], ["O", 0.4867, 0.3594, 0.9186], ["Si", 0.48, 0.5664, 0.6384], ["O", 0.5617, 0.9529, 0.6542], ["O", 0.1873, 0.0181, 0.8505]]}, "definitions": "The barrier for holes is the channel's valence edge less the insulator's, and that for electrons is the insulator's conduction edge less the channel's. By our own rule, the glass's valence edge passes over one filled level for every 20 anions, which in oxides usually puts it 0.2 to 0.7 eV under the highest, and with nitrogen can put it further. Its conduction edge passes over up to as many empty levels that are spread over fewer than ten atoms.", "run_times": ["r²SCAN and HSE06 on the channel's crystal (4 atoms): 11 s on 16 vCPUs (Intel Xeon).", "melt, quench and vibrations of the glass with PET-MAD, 6 runs (124 atoms): 2,899 to 3,081 s each on 4 vCPUs (AMD EPYC).", "r²SCAN relaxation of the glass in the DFT code, 6 runs (124 atoms): 140 to 520 s each on 16 vCPUs (AMD EPYC, Intel Xeon).", "levels of the glass in the DFT code, once with HSE06 and twice with dielectric-dependent PBE0, 6 runs (124 atoms): 265 to 949 s each on 16 vCPUs (AMD EPYC, Intel Xeon).", "melt and quench of the insulator on the channel with PET-MAD, 10 runs (301 atoms): 733 to 3,755 s each on 16 vCPUs (AMD EPYC, Intel Xeon).", "r²SCAN relaxation of the stack in the DFT code, 10 runs (391 atoms): 423 to 1,255 s each on 16 vCPUs (AMD EPYC, Intel Xeon)."]}